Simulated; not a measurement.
{"formula": "CrCoIr2", "space_group": "Amm2", "property": "Mössbauer parameters", "of": {"nucleus": "193Ir"}, "method": {"name": "r²SCAN", "program": "dft", "known_error": "These runs use the DFT code's usual PAW data, as the ground state did."}, "notes": ["The hyperfine field rests on the calculated magnetic order, leaves out its orbital and dipolar parts, which can be as large, and isn't given as a value. It has hardly been tested at this nucleus, and may be several times off.", "Spin–orbit coupling is left out, which can move the gradients at and beside Ir. In our tests it moved some heavy elements' by next to nothing, and Bi's in Bi₂Se₃ by over half.", "The gradients are those of the magnetic state, whose order, uneven filling of the orbitals or slight distortion can give a site a gradient or an asymmetry that the structure's symmetry forbids.", "The remaining notes are on the crystal's structure and ground state.", "r²SCAN puts the magnetic metals Cr, Fe and Co too low in energy beside many of their compounds, so one that has been made can seem unstable, most of all where that element is among its competing phases.", "r²SCAN can give a metal moments that are too large, or that the real one lacks, and can choose the wrong order."], "values": {"sites": {"Ir1": {"isomer_shift_mm_per_s": 0.91, "quadrupole_splitting_mm_per_s": -1.67, "Vzz_1e21_V_per_m2": -10.8, "asymmetry": 0.02, "Vzz_axis": "along a", "contact_hyperfine_field_T": null}, "Ir2": {"isomer_shift_mm_per_s": 0.9, "quadrupole_splitting_mm_per_s": -1.88, "Vzz_1e21_V_per_m2": -12.2, "asymmetry": 0.1, "Vzz_axis": "along c", "contact_hyperfine_field_T": null}, "Ir3": {"isomer_shift_mm_per_s": 0.96, "quadrupole_splitting_mm_per_s": -0.93, "Vzz_1e21_V_per_m2": -5.83, "asymmetry": 0.44, "Vzz_axis": "at 73° to its shortest bond (to Co)", "contact_hyperfine_field_T": null}}, "mean_isomer_shift_mm_per_s": 0.93}, "structure": {"cell": {"a": 4.236, "b": 5.344, "c": 9.286}, "sites": [["Cr", "2a", 0, 0, 0], ["Cr", "2b", 0.5, 0, 0.3337], ["Co", "4d", 0, 0.2511, 0.2495], ["Ir", "2a", 0, 0, 0.4968], ["Ir", "2b", 0.5, 0, 0.8354], ["Ir", "4e", 0.5, 0.2478, 0.0889]], "relaxed_in": "r²SCAN", "starting_structure": "a calculated one from the Open Quantum Materials Database"}, "ground_state": {"method": "r²SCAN", "program": "dft", "energy_above_hull_meV_per_atom": 63, "magnetic_order": "ferrimagnetic"}, "notes_on_the_results": {"notes": ["The parameters are for atoms at rest. Velocities are for the γ ray of 73 keV. The splitting has the sign of eQVzz, for the ground level's tabulated quadrupole moment Q of +751 mb (Stone, IAEA, INDC(NDS)-0833, 2021). A site's number counts its element's sites in the structure's order.", "At Ir1 the calculation gives a contact hyperfine field of +49.5 T, counted as positive along the crystal's net spin moment.", "At Ir2 the calculation gives a contact hyperfine field of +49.7 T, counted as positive along the crystal's net spin moment.", "At Ir3 the calculation gives a contact hyperfine field of +50.1 T, counted as positive along the crystal's net spin moment.", "By Löwdin's projections in the DFT code, Ir1's d orbitals hold 7.95 electrons, and dxy + dx²−y² − (dxz + dyz)/2 − dz² is +0.10, with z along the axis of Vzz; Ir2's d orbitals hold 7.98 electrons, and dxy + dx²−y² − (dxz + dyz)/2 − dz² is +0.08, with z along the axis of Vzz; Ir3's d orbitals hold 7.91 electrons, and dxy + dx²−y² − (dxz + dyz)/2 − dz² is +0.04, with z along the axis of Vzz. These counts move charge from anions to cations, so they compare only between sites with like neighbours, and to about 0.03 electron. A positive imbalance makes Vzz more positive, but uneven p orbitals, which aren't counted, often outweigh it.", "The isomer shift is against Ir metal, from the density at the nucleus by a straight line that is fitted to the measured shifts of 7 sites. So few sites make the known error itself unsure, and five of them are complex ions, which we calculated in salts of our own choice.", "The remaining notes are on the crystal's structure and ground state.", "Another structure of this formula, one from OQMD in space group Pmmn, lies 12 meV per atom below the crystal."]}, "run_times": {"this_property": ["r²SCAN single point with electric field gradients (8 atoms, 3,780 k-points, spin-polarised): 2.3 min on 16 vCPUs (Intel Xeon).", "r²SCAN single point with electric field gradients on a coarser k-mesh as a check (8 atoms, 1,728 k-points, spin-polarised): 57 s on 16 vCPUs (Intel Xeon).", "r²SCAN single point (8 atoms, 864 k-points, spin-polarised): 2.6 min on 16 vCPUs (Intel Xeon).", "Together these used 94 vCPU-minutes."]}}